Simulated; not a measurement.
{"formula": "LaY4Al5", "space_group": "P4/mmm", "property": "electric field gradients and quadrupole couplings", "method": {"name": "r²SCAN", "program": "dft", "known_error": "In our tests on 74 crystals, 83 quadrupole couplings of various elements lay typically 10% from the measured ones, and within 25% four times in five, though small ones can be far off."}, "notes": ["The gradients are for atoms at rest. Vzz is the tensor's principal value of largest size. A coupling is the size of eQVzz/h, for the isotope's tabulated quadrupole moment Q (Stone, IAEA, INDC(NDS)-0833, 2021). A site's number counts its element's sites in the structure's order."], "caution": "Some of these results are doubtful; see the notes after them.", "structure": {"cell": {"a": 3.651, "c": 18.152}, "sites": [["La", "1a", 0, 0, 0], ["Y", "2g", 0, 0, 0.2078], ["Y", "2g", 0, 0, 0.4027], ["Al", "1d", 0.5, 0.5, 0.5], ["Al", "2h", 0.5, 0.5, 0.1133], ["Al", "2h", 0.5, 0.5, 0.3051]], "relaxed_in": "r²SCAN", "starting_structure": "a calculated one from the Alexandria database"}, "values": {"sites": {"La": {"Vzz_1e21_V_per_m2": -5.72, "asymmetry": 0.0, "isotope": "139La", "quadrupole_coupling_size_MHz": 28.5, "highest_NQR_line_MHz": 6.1}, "Y1": {"Vzz_1e21_V_per_m2": 1.07, "asymmetry": 0.0}, "Y2": {"Vzz_1e21_V_per_m2": 0.1, "asymmetry": 0.0}, "Al1": {"Vzz_1e21_V_per_m2": 0.05, "asymmetry": 0.0, "Vzz_axis": "along c", "isotope": "27Al", "quadrupole_coupling_size_MHz": 0.195, "highest_NQR_line_MHz": 0.058}, "Al2": {"Vzz_1e21_V_per_m2": -0.21, "asymmetry": 0.0, "Vzz_axis": "along c", "isotope": "27Al", "quadrupole_coupling_size_MHz": 0.729, "highest_NQR_line_MHz": 0.219}, "Al3": {"Vzz_1e21_V_per_m2": 0.16, "asymmetry": 0.0, "Vzz_axis": "along c (towards a neighbouring Al)", "isotope": "27Al", "quadrupole_coupling_size_MHz": 0.584, "highest_NQR_line_MHz": 0.175}}}, "ground_state": {"method": "r²SCAN", "program": "dft", "energy_above_hull_meV_per_atom": 49, "magnetic_order": "none"}, "notes_on_the_results": {"notes": ["At Al1, a coarser mesh of k-points changes the gradient by 14%.", "By Löwdin's projections, Al1's p orbital along the axis of Vzz holds 0.77 electrons, and the two across it 0.77 each on average; Al2's p orbital along the axis of Vzz holds 0.74 electrons, and the two across it 0.73 each on average; Al3's p orbital along the axis of Vzz holds 0.76 electrons, and the two across it 0.77 each on average. These counts move charge from anions to cations, so they compare only between sites with like neighbours, and to about 0.03 electron. In our tests an imbalance of under 0.2 electron followed the gradient poorly.", "At La, Y1 and Y2, a coarser mesh of k-points may change the gradient by up to a quarter, or by 0.04 × 10²¹ V/m² where it is small."]}, "run_times": {"this_property": ["r²SCAN single point with electric field gradients, 2 runs (10 atoms): 7 s (1,734 k-points) and 8 s (784 k-points) on 16 vCPUs (AMD EPYC).", "r²SCAN single point (10 atoms, 392 k-points): 21 s on 4 vCPUs (AMD EPYC).", "Together these used 5.4 vCPU-minutes."]}}